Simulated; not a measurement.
{"formula": "Sn(SCN)2", "space_group": "P-1", "property": "dielectric response", "method": {"name": "r²SCAN perturbation theory for the field, and r²SCAN+rVV10 finite displacements for the vibrations, at 0 K", "program": "dft", "known_error": "In our tests against measurements, in r²SCAN, electronic permittivities of main-group and closed-shell compounds were typically 4% too high (65 crystals), and static ones under 20 were 4% off (85, mostly measured at room temperature)."}, "notes": ["The indices and the reflectance, at normal incidence, hold well below the gap and above the vibrations, and the polarisability is by Clausius and Mossotti's relation. A single permittivity is a mean over directions, and the single index and the reflectance follow from the mean electronic permittivity. The principal indices are listed lowest first, and the birefringence is their spread.", "Tensors have x along a and y in the plane of a and b, and a Born tensor is that of the atom at its site's listed position, with a row for each direction of the field. An element's sites are numbered in the structure's order.", "The listed frequencies are harmonic, at Γ and transverse, with each degenerate set given once. Stability away from Γ wasn't calculated.", "The values leave out spin–orbit coupling.", "The remaining notes are on the crystal's structure and ground state.", "The gap in r²SCAN+rVV10 is typically 20 to 30% too narrow, by our tests."], "structure": {"cell": {"a": 4.824, "b": 5.678, "c": 10.234, "alpha": 100.25, "beta": 96.84, "gamma": 93.66}, "sites": [["Sn", "2i", 0.1782, 0.1993, 0.2446], ["C", "2i", 0.1845, 0.3991, 0.8719], ["C", "2i", 0.2027, 0.748, 0.4999], ["N", "2i", 0.0809, 0.7737, 0.5935], ["N", "2i", 0.1402, 0.5904, 0.8498], ["S", "2i", 0.2619, 0.1399, 0.9038], ["S", "2i", 0.3826, 0.7175, 0.3753]], "relaxed_in": "r²SCAN+rVV10", "starting_structure": "a measured one from the Crystallography Open Database"}, "values": {"static_permittivity": 14.8, "electronic_permittivity": 4.59, "ionic_permittivity": 10.2, "refractive_index": 2.14, "principal_refractive_indices": [1.837, 2.118, 2.431], "birefringence": 0.594, "reflectance_below_the_gap": 0.132, "electronic_polarisability_Å3_per_formula_unit": 17.7, "static_permittivity_tensor": [[5.16, -0.1, 0.19], [-0.1, 28.2, 5.1], [0.19, 5.1, 11.0]], "electronic_permittivity_tensor": [[3.44, -0.11, -0.25], [-0.11, 5.9, 0.07], [-0.25, 0.07, 4.43]], "born_charges_e": [{"site": "Sn", "mean": 3.61, "tensor": [[2.86, -0.16, -0.25], [-0.29, 4.32, 0.11], [-0.15, 0.18, 3.65]]}, {"site": "C1", "mean": 1.25, "tensor": [[-0.13, -0.41, 0.05], [-1.02, 4.04, -0.86], [-0.01, -0.57, -0.14]]}, {"site": "C2", "mean": 0.97, "tensor": [[0.84, 0.02, -1.0], [-0.02, -0.16, 0.02], [-1.78, -0.12, 2.21]]}, {"site": "N1", "mean": -1.64, "tensor": [[-1.69, -0.05, 1.19], [-0.12, -0.46, 0.08], [2.16, 0.09, -2.77]]}, {"site": "N2", "mean": -1.91, "tensor": [[-1.0, 0.54, -0.26], [1.49, -3.88, 0.97], [-0.61, 0.67, -0.84]]}, {"site": "S1", "mean": -1.19, "tensor": [[-0.36, 0.07, -0.03], [-0.19, -2.49, -0.13], [-0.29, -0.02, -0.73]]}, {"site": "S2", "mean": -1.09, "tensor": [[-0.52, -0.02, 0.3], [0.15, -1.38, -0.2], [0.68, -0.22, -1.38]]}], "infrared_active_frequencies_cm-1": [56, 72, 87, 107, 123, 148, 156, 176, 219, 245, 450, 457, 461, 486, 836, 857, 2098, 2146], "permittivity_that_each_adds": [3.87, 3.28, 1.41, 0.1, 0.07, 0.2, 0.15, 0.09, 0.49, 0.35, 0.0, 0.0, 0.01, 0.01, 0.0, 0.0, 0.08, 0.05], "other_optical_frequencies_cm-1": [41, 52, 72, 82, 97, 102, 117, 145, 157, 166, 183, 228, 246, 457, 462, 466, 494, 837, 865, 2093, 2110], "highest_polar_longitudinal_frequency_cm-1": 2182}, "ground_state": {"method": "r²SCAN+rVV10", "program": "dft", "energy_above_hull_meV_per_atom": 360, "magnetic_order": "none"}, "notes_on_the_results": {"notes": ["Of the 10.2 that the ions add to the mean permittivity, 3.87 comes from the vibration at 56 cm⁻¹ (kinetic energy 71% S and 15% Sn), 3.28 from that at 72 cm⁻¹ (33% Sn, 32% S, 21% N and 13% C) and 1.41 from that at 87 cm⁻¹ (35% N, 30% S, 23% Sn and 12% C). The polar vibrations' mean frequency, weighted by what each adds and taken over inverse squares, is 69 cm⁻¹.", "The lowest optical vibration's kinetic energy is 83% Sn, and the highest one's 60% C and 40% N.", "The structure's symmetry forbids piezoelectricity."]}, "run_times": {"this_property": ["r²SCAN+rVV10 finite-difference Γ-point phonons with their ground state (14 atoms, 60 k-points): 2.4 min on 16 vCPUs (AMD EPYC).", "r²SCAN DFPT permittivity and Born charges with their ground state (14 atoms, 60 k-points, further k-points of its own for the field's response): 19 s on 16 vCPUs (AMD EPYC).", "Together these used 43 vCPU-minutes."]}}